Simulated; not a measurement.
{"formula": "SiC", "space_group": "F-43m", "property": "a dopant's or impurity's charge states, levels and formation energy", "of": {"defect": "Mo on Si's site"}, "series": ["Guests on Si's site in SiC (F-43m)", "Mo on Si's site in different crystals"], "results": {"r²SCAN": {"method": {"name": "r²SCAN supercell at one k-point, searched from several starting structures in PBEsol, corrected for its size, and set against HSE06's band edges, with the energies of the states that are stable or nearly so from a larger supercell of 144 atoms", "program": "VASP 6.6.1 for the supercells and the alignment of the band edges, and our DFT code for the host's permittivities, gap in HSE06 and competing phases, with our own scripts for the search, the relaxations and the size correction", "known_error": "As it's run here, against 33 measured levels of 4d and 5d metals on a site (21 in Si or Ge), this method was 0.18 eV off on average, or 14% of the gap (35% at worst), and mostly too high, where guessing mid-gap is 26% off. Any that it didn't find in the gap (5) count as at its edge. That passed our mark. The tests of the method as it's run here weren't blind: the calculation, and our rules for which values count, were refined after results on those cases had been seen, though nothing was fitted to them. Formation energies were checked only for 8 interstitial 3d metals in Si, and were 0.43 eV (16%) from measured ones on average, and mostly too low.", "formation_energies": "They are VASP's, all lowered by 0.02 eV, which is our DFT code's difference from it on single points at a charge of +1, each with its own elements. That is because VASP's PAW files here are lighter."}, "values": {"host_band_gap_in_HSE06_eV": 2.23, "stable_charges": [2, 1, 0], "transition_levels": [{"charges": "+2/+1", "above_valence_band_eV": 0.89, "below_conduction_band_eV": 1.34}, {"charges": "+1/0", "above_valence_band_eV": 1.45, "below_conduction_band_eV": 0.78}], "formation_energy_with_fermi_level_at_valence_band_top_eV": {"+2": 1.28, "+1": 2.17, "0": 3.62, "-1": 6.53}, "formation_energy_with_fermi_level_in_mid_gap_eV": 3.28, "growth_for_these_energies": {"favours_the_defect": "most", "chemical_potentials_from_elements_at_0_K_eV": {"Mo": -0.3, "Si": -0.57}, "in_equilibrium_with": ["solid MoC from the Materials Project"]}, "unpaired_electrons": {"+2": 0, "+1": 1, "0": 2}}, "bader_charges": {"method": "Bader's partition of r²SCAN's density in our DFT code, on VASP's structures and spins, in units of e. They are usually much smaller than formal charges.", "by_the_cell's_charge": {"+2": {"guest": 1.79, "atom_that_it_replaces": 2.89, "nearest_neighbours": [{"element": "C", "count": 4, "mean_charge": -2.31, "in_the_perfect_crystal": -2.89}]}, "+1": {"guest": 1.63, "atom_that_it_replaces": 2.89, "nearest_neighbours": [{"element": "C", "count": 4, "mean_charge": -2.42, "in_the_perfect_crystal": -2.89}]}, "0": {"guest": 1.44, "atom_that_it_replaces": 2.89, "nearest_neighbours": [{"element": "C", "count": 4, "mean_charge": -2.53, "in_the_perfect_crystal": -2.89}]}}}, "second_code": {"method": "Our DFT code repeated the stable states in r²SCAN as single points on VASP's structures and spins, with its own PAW files and its own energies of the elements. It then searched each for a lower electronic state, with the spin free and the atoms held. The structures, the band edges, any change in a larger supercell and any hydrogen-like estimate are taken from the first calculation, so those aren't checked.", "levels_above_valence_band": {"(+2/+1)": {"VASP_eV": 0.89, "dft_eV": 0.88, "difference_as_percent_of_the_gap": -0.2}, "(+1/0)": {"VASP_eV": 1.45, "dft_eV": 1.44, "difference_as_percent_of_the_gap": -0.5}}, "formation_energy_from_the_elements_in_mid_gap": {"VASP_eV": 3.58, "dft_eV": 3.56, "difference_as_percent": -0.4}, "search_by_charge": {"+2": "It found no state more than 0.05 eV lower.", "+1": "It found no state more than 0.05 eV lower.", "0": "It found no state more than 0.05 eV lower."}}, "g0w0": {"method": "Our DFT code ran G₀W₀ from r²SCAN, without spin–orbit coupling, on the host's own cell, with a k-mesh of 6×6×6, and on the defect's closed shells, with the supercell's 72 sites and one k-point. A closed shell's quasiparticle gives the level with the atoms held, and our own code corrects that for the cell's size, taking its charge as a point. VASP's energy of the relaxation that follows is added where an electron leaves, and subtracted where one arrives. A level that takes several electrons at once is the mean of its steps. These levels weren't converged in the cell's size or checked against measurements, and a d or f level can depend strongly on the functional from which G₀W₀ starts.", "host's_gap_eV": 2.59, "levels": {"(+2/+1)": {"r²SCAN's_level_as_percent_of_HSE06's_gap": 40, "G₀W₀'s_level_above_its_valence_band_eV": 0.86, "as_percent_of_its_gap": 33, "steps": [{"from_charge": 2, "to_charge": 1, "G₀W₀'s_level_with_the_atoms_held_eV": 1.1, "r²SCAN's_relaxation_energy_eV": 0.33, "change_in_a_larger_supercell_eV": 0.09}]}}}}, "HSE06": {"method": {"name": "HSE06 supercell at one k-point, with the atoms relaxed from where r²SCAN left them after a search in PBEsol, and corrected for its size, with r²SCAN's changes of energy in a larger supercell of 144 atoms", "program": "Our DFT code, after the semilocal runs in VASP 6.6.1, with our own scripts for the search, the relaxations and the size correction", "known_error": "As it's run here, against 33 measured levels of 4d and 5d metals on a site (21 in Si or Ge), this method was 0.12 eV off on average, or 10% of the gap (32% at worst), and mostly too high, where guessing mid-gap is 26% off. Any that it didn't find in the gap (6) count as at its edge. That passed our mark. The tests of the method as it's run here weren't blind: the calculation, and our rules for which values count, were refined after results on those cases had been seen, though nothing was fitted to them."}, "values": {"host_band_gap_eV": 2.23, "stable_charges": [2, 1, 0], "transition_levels": [{"charges": "+2/+1", "above_valence_band_eV": 0.64, "below_conduction_band_eV": 1.58}, {"charges": "+1/0", "above_valence_band_eV": 1.28, "below_conduction_band_eV": 0.95}], "capture_of_a_carrier": {"charge_before": 0, "captures": "hole", "zero_phonon_line_eV": 1.28, "relaxation_energy_eV": 0.31, "mean_phonon_energy_meV": 93, "huang_rhys_factor": 3.3, "classical_barrier_to_nonradiative_capture_eV": 0.76, "emission_peak_if_radiative_eV": 0.97, "emission_width_at_300_K_eV": 0.41}}}, "DD-RSH-CAM": {"method": {"name": "DD-RSH-CAM supercell at one k-point, with the atoms relaxed from where r²SCAN left them after a search in PBEsol, and corrected for its size, with r²SCAN's changes of energy in a larger supercell of 144 atoms", "program": "Our DFT code, after the semilocal runs in VASP 6.6.1, with our own scripts for the search, the relaxations and the size correction", "known_error": "As it's run here, against 31 measured levels of 4d and 5d metals on a site (21 in Si or Ge), this method was 0.17 eV off on average, or 13% of the gap (32% at worst), and mostly too high, where guessing mid-gap is 25% off. Any that it didn't find in the gap (6) count as at its edge. That passed our mark. It gave no value for 2 more. The tests of the method as it's run here weren't blind: the calculation, and our rules for which values count, were refined after results on those cases had been seen, though nothing was fitted to them."}, "values": {"host_band_gap_eV": 2.44, "stable_charges": [2, 1, 0], "transition_levels": [{"charges": "+2/+1", "above_valence_band_eV": 0.73, "below_conduction_band_eV": 1.71}, {"charges": "+1/0", "above_valence_band_eV": 1.33, "below_conduction_band_eV": 1.12}], "capture_of_a_carrier": {"charge_before": 0, "captures": "hole", "zero_phonon_line_eV": 1.33, "relaxation_energy_eV": 0.31, "mean_phonon_energy_meV": 92, "huang_rhys_factor": 3.4, "classical_barrier_to_nonradiative_capture_eV": 0.82, "emission_peak_if_radiative_eV": 1.01, "emission_width_at_300_K_eV": 0.41}}}}, "formation_energy_from_the_elements_in_mid_gap": {"about": "The guest comes from its element at 0 K, and any atom that it replaces returns to its own, so no compound limits their chemical potentials. The Fermi level is in the middle of HSE06's gap, and each method has its own lowest charge there. The elements have r²SCAN's structures and magnetic orders in each method, but for weak moments and moves worth under 0.05 eV, and any change that r²SCAN found in a larger supercell is added in each. Unless it's noted otherwise, the r²SCAN and rev-vdW-DF2 values are VASP's, shifted by our DFT code's difference from it on single points in r²SCAN. The HSE06 value comes from the same code and supercells as its levels, with no dispersion forces. The rev-vdW-DF2 value comes from single points in VASP on r²SCAN's structures and spins, at each charge within 0.5 eV of the lowest in r²SCAN. HSE06's and rev-vdW-DF2's formation energies haven't been checked against measurements. HSE06's value rests on elemental Mo, and a hybrid is poorly suited to a metal with partly filled d bands.", "r²SCAN": {"program": "VASP, shifted towards our DFT code", "charge": 1, "energy_eV": 3.56}, "HSE06": {"program": "our DFT code", "charge": 1, "energy_eV": 3.76, "by_charge_with_fermi_level_at_valence_band_top_eV": {"+2": 2.0, "+1": 2.64, "0": 3.92}}, "rev-vdW-DF2": {"program": "VASP, shifted towards our DFT code", "charge": 1, "energy_eV": 3.76}, "agreement": {"on_the_sign": "they agree", "spread_eV": 0.2, "spread_as_percent_of_the_mean_size": 5}}, "explaining_quantities": {"about": "These are for the first supercell, and the charges that came out stable, except those whose energy is only an estimate. Each functional relaxes from the last one's structure, and stops once it's predicted to gain under 8 meV more (16 in r²SCAN, after its first step), so distances may be a few hundredths of an Å off its own minimum, or still the last one's. One k-point can split bonds that should be equal, by as much as 6% for a soft centre in a narrow gap, and so a splitting of that size doesn't show a real distortion. A guest's move off its site may be false too. Orbitals are Kohn–Sham ones at the supercell's one k-point, which misses the band edges, and count from that functional's own valence-band top with no correction for the cell's charge, so they aren't transition levels. The nearest atoms needn't all be bonded.", "host_band_edges_on_r²SCAN's_structure_with_the_mean_potentials_aligned": {"r²SCAN": {"valence_band_top_eV": 0.0, "conduction_band_bottom_eV": 1.72}, "HSE06": {"valence_band_top_eV": -0.49, "conduction_band_bottom_eV": 1.74}}, "host_static_permittivity_in_r²SCAN_principal_values": [9.9, 9.9, 9.9], "r²SCAN": {"moments_and_shares": "within VASP's atomic spheres", "nearest_atoms_of_the_replaced_atom_Å": {"C": [1.89, 1.89, 1.89, 1.89]}, "by_charge": {"+2": {"no_atom_moved_in_this_functional": true, "nearest_atoms_Å": {"C": [1.95, 1.95, 1.95, 1.95]}, "guest_off_its_site_Å": 0.01, "largest_move_of_a_host_atom_Å": 0.07, "the_cell's_moment_μB": 0, "highest_filled_orbital": {"eV": -0.33, "percent_on_the_guest": 2}, "lowest_empty_orbital": {"eV": 1.03, "percent_on_the_guest": 72}}, "+1": {"nearest_atoms_Å": {"C": [2.0, 2.0, 2.0, 2.0]}, "guest_off_its_site_Å": 0.0, "largest_move_of_a_host_atom_Å": 0.12, "the_cell's_moment_μB": 1, "moment_on_the_guest_μB": 0.82, "highest_filled_orbital": {"eV": 0.76, "percent_on_the_guest": 72}, "lowest_empty_orbital": {"eV": 1.17, "percent_on_the_guest": 74}}, "0": {"nearest_atoms_Å": {"C": [2.04, 2.04, 2.04, 2.05]}, "guest_off_its_site_Å": 0.01, "largest_move_of_a_host_atom_Å": 0.16, "the_cell's_moment_μB": 2, "moment_on_the_guest_μB": 1.6, "highest_filled_orbital": {"eV": 1.07, "percent_on_the_guest": 75}, "lowest_empty_orbital": {"eV": 2.28, "percent_on_the_guest": 28}}}}, "HSE06": {"moments_and_shares": "Hirshfeld's and Voronoi's, in our DFT code", "nearest_atoms_of_the_replaced_atom_Å": {"C": [1.89, 1.89, 1.89, 1.89]}, "by_charge": {"+2": {"nearest_atoms_Å": {"C": [1.94, 1.94, 1.94, 1.94]}, "guest_off_its_site_Å": 0.01, "largest_move_of_a_host_atom_Å": 0.06, "the_cell's_moment_μB": 0, "highest_filled_orbital": {"eV": -0.34, "percent_on_the_guest": 1}, "lowest_empty_orbital": {"eV": 1.75, "percent_on_the_guest": 51}}, "+1": {"nearest_atoms_Å": {"C": [1.98, 1.98, 1.98, 1.99]}, "guest_off_its_site_Å": 0.0, "largest_move_of_a_host_atom_Å": 0.1, "the_cell's_moment_μB": 1, "moment_on_the_guest_μB": 0.75, "highest_filled_orbital": {"eV": 0.53, "percent_on_the_guest": 49}, "lowest_empty_orbital": {"eV": 2.01, "percent_on_the_guest": 54}}, "0": {"nearest_atoms_Å": {"C": [2.01, 2.02, 2.02, 2.02]}, "guest_off_its_site_Å": 0.01, "largest_move_of_a_host_atom_Å": 0.14, "the_cell's_moment_μB": 2, "moment_on_the_guest_μB": 1.49, "highest_filled_orbital": {"eV": 0.92, "percent_on_the_guest": 53}, "lowest_empty_orbital": {"eV": 2.81, "percent_on_the_guest": 8}}}}, "DD-RSH-CAM": {"moments_and_shares": "Hirshfeld's and Voronoi's, in our DFT code", "nearest_atoms_of_the_replaced_atom_Å": {"C": [1.89, 1.89, 1.89, 1.89]}, "by_charge": {"+2": {"nearest_atoms_Å": {"C": [1.94, 1.94, 1.94, 1.94]}, "guest_off_its_site_Å": 0.01, "largest_move_of_a_host_atom_Å": 0.06, "the_cell's_moment_μB": 0, "highest_filled_orbital": {"eV": -0.35, "percent_on_the_guest": 1}, "lowest_empty_orbital": {"eV": 2.09, "percent_on_the_guest": 49}}, "+1": {"nearest_atoms_Å": {"C": [1.98, 1.98, 1.98, 1.98]}, "guest_off_its_site_Å": 0.0, "largest_move_of_a_host_atom_Å": 0.1, "the_cell's_moment_μB": 1, "moment_on_the_guest_μB": 0.77, "highest_filled_orbital": {"eV": 0.37, "percent_on_the_guest": 47}, "lowest_empty_orbital": {"eV": 2.31, "percent_on_the_guest": 52}}, "0": {"nearest_atoms_Å": {"C": [2.01, 2.02, 2.02, 2.02]}, "guest_off_its_site_Å": 0.0, "largest_move_of_a_host_atom_Å": 0.14, "the_cell's_moment_μB": 2, "moment_on_the_guest_μB": 1.52, "highest_filled_orbital": {"eV": 0.72, "percent_on_the_guest": 50}, "lowest_empty_orbital": {"eV": 3.06, "percent_on_the_guest": 7}}}}}, "structure": {"host": {"relaxed_in": "r²SCAN", "relaxed_by": "our DFT code", "cell": {"a": 4.357}, "sites": [["Si", "4a", 0, 0, 0], ["C", "4c", 0.25, 0.25, 0.25]], "starting_structure": "a measured one from the Crystallography Open Database"}, "defect_in_r²SCAN": {"supercell_vectors_Å": [[0.0, -4.357, 8.713], [8.713, 0.0, 4.357], [-4.357, 8.713, 0.0]], "the_16_nearest_atoms_from_the_guest_by_charge_Å": {"+2": [["C", 1.12, -1.13, -1.12], ["C", -1.13, 1.12, -1.13], ["C", -1.12, -1.13, 1.12], ["C", 1.13, 1.12, 1.13], ["Si", 2.21, 0.02, -2.21], ["Si", -0.03, 2.21, 2.21], ["Si", 2.21, 2.21, -0.03], ["Si", -2.21, 0.02, 2.21], ["Si", 2.21, -0.03, 2.21], ["Si", -2.22, 2.21, 0.03], ["Si", 0.03, 2.21, -2.22], ["Si", -2.21, -2.22, -0.03], ["Si", -0.03, -2.22, -2.21], ["Si", -2.22, -0.03, -2.21], ["Si", 2.21, -2.22, 0.03], ["Si", 0.03, -2.22, 2.21]], "+1": [["C", 1.15, -1.14, -1.17], ["C", -1.16, -1.13, 1.17], ["C", 1.16, 1.14, 1.17], ["C", -1.16, 1.14, -1.17], ["Si", 2.2, 2.2, -0.01], ["Si", -2.21, -2.2, -0.01], ["Si", 2.2, -2.21, 0.01], ["Si", -2.2, 2.21, 0.01], ["Si", -0.01, 2.21, 2.21], ["Si", -0.02, -2.21, -2.21], ["Si", 0.01, -2.21, 2.21], ["Si", 0.01, 2.21, -2.21], ["Si", 2.21, 0.02, -2.22], ["Si", -2.22, 0.02, 2.21], ["Si", 2.22, -0.01, 2.22], ["Si", -2.22, -0.02, -2.22]], "0": [["C", 1.17, -1.18, -1.18], ["C", -1.18, -1.17, 1.18], ["C", 1.18, 1.19, 1.18], ["C", -1.18, 1.18, -1.18], ["Si", 2.19, 0.0, -2.21], ["Si", 2.2, 2.21, 0.0], ["Si", 2.2, 0.01, 2.2], ["Si", -2.21, 0.01, 2.2], ["Si", 2.2, -2.21, 0.0], ["Si", 0.0, 2.21, 2.2], ["Si", -0.01, -2.2, 2.21], ["Si", -0.01, -2.2, -2.21], ["Si", -2.21, -2.2, 0.0], ["Si", -0.01, 2.21, -2.21], ["Si", -2.21, 0.0, -2.2], ["Si", -2.21, 2.21, 0.0]]}}}, "notes": {"on all the methods": ["Charges from +2 to −2 were calculated, in a supercell of 72 atoms whose images lie 9.7 Å apart. There, at one mean-value k-point, away from Γ, VASP relaxed 31 defect structures with PBEsol, and then, with r²SCAN, the best at each charge that the defect held. A relaxation stops, often at its first step in the second functional, once it is predicted to gain under 4 meV more in the first or 8 meV in the second (16 after its first step), and that gain is counted. One that runs out of steps may have up to 50 meV left. The size correction (after Kumagai and Oba) uses a static permittivity of 9.9. Of the structures in PBEsol, 12 began from random distortions, at charges of +2, +1 and 0. Where PBEsol left other forms near the best there, the lowest few were relaxed in r²SCAN too. That stage found no clearly lower state that is counted.", "Only the nearest neighbours are listed, so longer bonds may be left out.", "Every value leaves out spin–orbit coupling, which in r²SCAN hardly changes the host's gap.", "The host was relaxed with its symmetry kept. On a coarser k-mesh that both codes took, VASP's gap with the supercell's PAW files differs from our DFT code's in HSE06 by +0.004 eV (+0.2%), and in DD-RSH-CAM by +0.025 eV (+1.0%).", "DD-RSH-CAM's share of exact exchange comes from the electronic permittivity in r²SCAN, and wasn't made self-consistent. Fitted to the screening in the random-phase approximation on r²SCAN's bands, its inverse range is 1.45 Å⁻¹.", "The search can still miss a lower structure. In 91 settled defects of a random sample, twelve further random starting structures at each charge that they held lowered the least energy at some Fermi level by over 0.1 eV in 11, in r²SCAN's first supercell. The median of those falls was 0.4 eV (17% of the gap), and the largest 1.9 eV. Counting unstable charges too, 27 of 424 states fell by over 0.1 eV. This record's values include no such further random structures.", "To scale any error here, 0.1 eV is 4.5% of this crystal's gap in HSE06. The tests and other runs of ours that the methods' notes cite mostly used earlier builds of the programs."], "on r²SCAN": ["Aligned by the mean electrostatic potential, HSE06's valence-band top lies 0.49 eV below r²SCAN's, and its conduction-band bottom 0.01 eV above r²SCAN's, whose gap is 1.72 eV with the supercell's settings. Unless it is said below, a deep level stays put while those edges move, so its depth changes by that edge's shift.", "With r²SCAN, VASP also relaxed the states that are stable or nearly so in a larger supercell, of 144 atoms whose images lie 12.7 Å apart, and corrected them likewise. That changed their energies by −0.10 eV at +2, −0.01 eV at +1 and +0.02 eV at 0. The results include those changes, while the structures and the relaxation that follows a capture are the first cell's. Any other charge takes the change of the nearest one that was repeated. Counting from the valence-band top, the first cell alone gave (+2/+1) at 0.80 eV; (+1/0) at 1.41 eV.", "At a charge of +2, it has 4 C at 1.95 Å, where Si had 4 C at 1.89 Å. At a charge of +1, with one unpaired electron and 83% of the atoms' spin on one Mo, it has 4 C at 2.00 Å, where Si had 4 C at 1.89 Å. At a charge of 0, with two unpaired electrons and 86% of the atoms' spin on one Mo, it has 4 C at 2.04 Å, where Si had 4 C at 1.89 Å.", "Of that relaxation, 0.11 eV is the correction for the cell's size, mostly for the ions' polarisation beyond it. The motion and its forces are only those within the cell. By the forces that set off that motion, the phonons' mean energy is 96 meV, and so the Huang–Rhys factor is 3.4. That makes the band 0.42 eV wide at half its height in the cold, and 0.43 eV at 300 K. The two states' parabolas cross 0.79 eV up, which is the classical barrier to capture without light. Any error in HSE06's gap passes into these energies. Stiff modes rule the phonons' mean energy, so the Huang–Rhys factor is a lower bound. This isn't the light of a transition within Mo's own d or f shells, which wasn't calculated. In our tests of an earlier version of this method in GaN, emission peaks were 0.15 to 0.9 eV too low, or 4 to 26% of its gap.", "Where Mo has a partly filled d or f shell, its levels are less sure, since r²SCAN misplaces such a shell.", "With the Fermi level at the valence-band top, the formation energy is 9.85 eV at a charge of −2. By these runs that charge is never stable, and in a larger cell the defect may not keep it.", "At a charge of −1, where it isn't stable, the last carriers may be the band's own, which only so small a cell holds near the defect.", "The chemical potentials rest on energies at 0 K in r²SCAN, by our DFT code, of the elements, the host and any competing phases, each relaxed within its symmetry and searched for lower magnetic states in small cells. Those phases were picked from lists of known and predicted crystals by earlier calculations and learned potentials' estimates, so one may have been missed. Unmeasured cells that seem to be only the host with a little of the guest weren't counted.", "The formation energy depends only on the difference between the two chemical potentials, and other pairs may give the same."], "on HSE06": ["Our DFT code then relaxed the perfect cell and five of the defect's structures in HSE06, on the same lattice. The perfect cell's atoms hardly moved. The valence-band top is the perfect cell's highest level, moved by HSE06's step from its k-point to the true top, and the gap of 2.2 eV is HSE06's by our DFT code.", "At each structure's end our DFT code searched for a lower electronic state, with the net spin free. The atoms were held in that search, so it can miss a state that is lower only once they have moved. For the states that count it found none more than 0.03 eV lower.", "With r²SCAN, VASP also relaxed the states that are stable or nearly so in a larger supercell, of 144 atoms whose images lie 12.7 Å apart, and corrected them likewise. That changed their energies by −0.10 eV at +2, −0.01 eV at +1 and +0.02 eV at 0. HSE06 wasn't run in that cell, and its energies at those charges are given the same changes. Any other charge takes the change of the nearest one that was repeated.", "As the Fermi level rises through the gap, the defect's charge goes from +2 to +1, then 0. (+2/+1) lies 0.64 eV above the valence-band top and 1.58 eV below the conduction-band bottom. (+1/0) lies 1.28 eV above the valence-band top and 0.95 eV below the conduction-band bottom. No negative state was found to be stable in the gap.", "Counting from the valence-band top, the study from r²SCAN's energies, in the same gap, has (+2/+1) at 0.89 eV; (+1/0) at 1.45 eV.", "At a charge of +2, it has 4 C at 1.94 Å, where Si had 4 C at 1.89 Å. At a charge of +1, with one unpaired electron and 75% of the atoms' spin on one Mo, it has 4 C at 1.98 Å, where Si had 4 C at 1.89 Å. At a charge of 0, with two unpaired electrons and 74% of the atoms' spin on one Mo, it has 4 C at 2.02 Å, where Si had 4 C at 1.89 Å.", "The defect's own relaxation in HSE06 gained 0.01 eV at +2, 0.01 eV at +1, 0.01 eV at 0, 0.01 eV at −1 and 0.01 eV at −2.", "At a charge of 0 the defect can capture a hole from the valence-band top, which frees 1.28 eV. The atoms then move, by 0.6 amu^½ Å in mass-weighted distance, and give 0.31 eV to phonons, so the emission peaks at 0.97 eV. Of that relaxation, 0.11 eV is the correction for the cell's size, mostly for the ions' polarisation beyond it. The motion and its forces are only those within the cell. By the forces that set off that motion, the phonons' mean energy is 93 meV, and so the Huang–Rhys factor is 3.3. That makes the band 0.40 eV wide at half its height in the cold, and 0.41 eV at 300 K. The two states' parabolas cross 0.76 eV up, which is the classical barrier to capture without light. Any error in HSE06's gap passes into these energies. Stiff modes rule the phonons' mean energy, so the Huang–Rhys factor is a lower bound. This isn't the light of a transition within Mo's own d or f shells, which wasn't calculated. This hybrid's light, as it's calculated here, wasn't checked against measurement.", "Where Mo has a partly filled d or f shell, its levels are less sure, since its starting structures and spins come from semilocal functionals, and a hybrid too can misplace such a shell."], "on DD-RSH-CAM": ["Our DFT code then relaxed the perfect cell and five of the defect's structures in DD-RSH-CAM, on the same lattice. The perfect cell's atoms hardly moved. The valence-band top is the perfect cell's highest level, moved by DD-RSH-CAM's step from its k-point to the true top, and the gap of 2.4 eV is DD-RSH-CAM's by our DFT code. DD-RSH-CAM's share of exact exchange falls from 100% at short range to 15% at long range, which is the inverse of the crystal's electronic permittivity, and is half way between at 0.3 Å.", "At each structure's end our DFT code searched for a lower electronic state, with the net spin free. The atoms were held in that search, so it can miss a state that is lower only once they have moved. For the states that count it found none more than 0.03 eV lower.", "With r²SCAN, VASP also relaxed the states that are stable or nearly so in a larger supercell, of 144 atoms whose images lie 12.7 Å apart, and corrected them likewise. That changed their energies by −0.10 eV at +2, −0.01 eV at +1 and +0.02 eV at 0. DD-RSH-CAM wasn't run in that cell, and its energies at those charges are given the same changes. Any other charge takes the change of the nearest one that was repeated.", "As the Fermi level rises through the gap, the defect's charge goes from +2 to +1, then 0. (+2/+1) lies 0.73 eV above the valence-band top and 1.71 eV below the conduction-band bottom. (+1/0) lies 1.33 eV above the valence-band top and 1.12 eV below the conduction-band bottom. No negative state was found to be stable in the gap (though the crossing (0/−1) lies only 0.43 eV inside the conduction band).", "Counting from the valence-band top, the study from r²SCAN's energies, in HSE06's gap of 2.2 eV, has (+2/+1) at 0.89 eV; (+1/0) at 1.45 eV.", "At a charge of +2, it has 4 C at 1.94 Å, where Si had 4 C at 1.89 Å. At a charge of +1, with one unpaired electron and 77% of the atoms' spin on one Mo, it has 4 C at 1.98 Å, where Si had 4 C at 1.89 Å. At a charge of 0, with two unpaired electrons and 76% of the atoms' spin on one Mo, it has 4 C at 2.02 Å, where Si had 4 C at 1.89 Å.", "The defect's own relaxation in DD-RSH-CAM gained 0.01 eV at +2, 0.01 eV at +1, 0.01 eV at 0, 0.01 eV at −1 and 0.01 eV at −2.", "At a charge of 0 the defect can capture a hole from the valence-band top, which frees 1.33 eV. Of that relaxation, 0.11 eV is the correction for the cell's size, mostly for the ions' polarisation beyond it. The motion and its forces are only those within the cell. By the forces that set off that motion, the phonons' mean energy is 92 meV, and so the Huang–Rhys factor is 3.4. That makes the band 0.40 eV wide at half its height in the cold, and 0.41 eV at 300 K. The two states' parabolas cross 0.82 eV up, which is the classical barrier to capture without light. Any error in DD-RSH-CAM's gap passes into these energies. Stiff modes rule the phonons' mean energy, so the Huang–Rhys factor is a lower bound. This isn't the light of a transition within Mo's own d or f shells, which wasn't calculated. This hybrid's light, as it's calculated here, wasn't checked against measurement.", "Where Mo has a partly filled d or f shell, its levels are less sure, since its starting structures and spins come from semilocal functionals, and a hybrid too can misplace such a shell."]}, "run_times": ["HSE06 single point, with a search for lower states, in our DFT code (72 atoms): 85 s on 8 vCPUs (AMD EPYC).", "HSE06 relaxation, with a search for lower states, in our DFT code (72 atoms): 34 s on 8 vCPUs (AMD EPYC).", "HSE06 band edges of the host in our DFT code (2 atoms): 5 s on 16 vCPUs (AMD EPYC).", "HSE06 relaxation, with a search for lower states, in our DFT code, 5 runs (72 atoms): 19 to 28 s each on one H200.", "DD-RSH-CAM single point, with a search for lower states, in our DFT code (72 atoms): 107 s on 8 vCPUs (AMD EPYC).", "DD-RSH-CAM relaxation, with a search for lower states, in our DFT code (72 atoms): 48 s on 8 vCPUs (AMD EPYC).", "DD-RSH-CAM band edges of the host in our DFT code (2 atoms): 7 s on 16 vCPUs (AMD EPYC).", "DD-RSH-CAM relaxation, with a search for lower states, in our DFT code, 5 runs (72 atoms): 21 to 64 s each on one H200.", "HSE06 single point, with a search for lower states, in our DFT code (72 atoms): 23 s on one H200.", "DD-RSH-CAM single point, with a search for lower states, in our DFT code (72 atoms): 48 s on one H200.", "HSE06 single point of a reference in our DFT code, 2 runs (1 to 2 atoms): 7 to 22 s each on 8 vCPUs (AMD EPYC).", "r²SCAN single point, with a search for lower states, in our DFT code, 4 runs (72 atoms): 24 to 90 s each on 8 vCPUs (AMD EPYC, Intel Xeon).", "r²SCAN single point of a reference in our DFT code, 2 runs (1 to 2 atoms): 3 to 4 s each on 8 vCPUs (AMD EPYC).", "G₀W₀ of the host in our DFT code (2 atoms): 7 s on 16 vCPUs (AMD EPYC).", "G₀W₀ of a doped supercell in our DFT code (72 atoms): 27 s on 16 vCPUs (AMD EPYC)."]}